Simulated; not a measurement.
{"formula": "AuCN", "space_group": "P6mm", "property": "Pockels effect", "method": {"name": "r²SCAN perturbation theory for χ⁽²⁾, the Raman tensors and the Born charges, and r²SCAN+rVV10 finite displacements for the vibrations at Γ, in a clamped cell at 0 K and at low optical frequency", "program": "The DFT code, with our own scripts for combining those by Veithen, Gonze and Ghosez's formula", "known_error": "In our tests on three crystals whose gaps in r²SCAN are under 1.5 eV, CdSe's r was 0.9 times the measured one, GaAs's 1.4 times, and CuCl's had the wrong sign."}, "notes": ["r is in Voigt's notation, with x along a and z along c. Symmetry gives the entries that aren't listed, and all change sign in the inverted crystal.", "Each largest value is over all polarisations of the light and directions of the field. The field's sense, which isn't given, is the one that makes r positive, and its parts' signs follow that.", "A field E changes the refractive index n by −n³rE/2.", "The CN groups are held in one orientation here. In a real crystal such groups often turn or are disordered, which can average their share of the effect away.", "The values leave out spin–orbit coupling.", "The remaining notes are on the crystal's structure and ground state.", "With spin–orbit coupling a gap in r²SCAN+rVV10 is usually too narrow, so it needn't be nearer the real one than the gap without."], "caution": "The crystal's structure or ground state is in some doubt; see the notes after the results.", "values": {"largest_r_pm_per_V": 1.82, "largest_n3r_pm_per_V": 28.6, "largest_n3r_over_the_permittivity_along_the_field_pm_per_V": 4.12, "of_the_largest_r": {"light_polarised": "at θ = 49° from z, at any φ", "field": "at θ = 76° from z and at the light's φ", "electrons_part_pm_per_V": 1.43, "ions_part_pm_per_V": 0.39, "clamped_permittivity_along_the_field": 6.95, "vibrations_that_give_most": [{"frequency_cm-1": 228, "part_pm_per_V": 0.49, "kinetic_energy": "79% on N, 11% on C and 10% on Au"}, {"frequency_cm-1": 2273, "part_pm_per_V": -0.07, "kinetic_energy": "55% on C and 45% on N"}]}, "r_pm_per_V": {"r51": -1.78, "r13": -1.22, "r33": 0.6}, "electrons_parts_pm_per_V": {"r51": -1.31, "r13": -1.32, "r33": 0.02}, "ions_parts_pm_per_V": {"r51": -0.48, "r13": 0.09, "r33": 0.58}, "refractive_indices_for_light_polarised": {"across c": 2.5, "along c": 2.51}}, "structure": {"cell": {"a": 3.325, "c": 5.073}, "sites": [["Au", "1a", 0, 0, 0], ["C", "1a", 0, 0, 0.3804], ["N", "1a", 0, 0, 0.6082]], "relaxed_in": "r²SCAN+rVV10", "starting_structure": "a calculated one from the Materials Project"}, "ground_state": {"method": "r²SCAN+rVV10", "program": "dft", "energy_above_hull_meV_per_atom": 396, "magnetic_order": "none"}, "notes_on_the_results": {"notes": ["The electrons' response keeps r²SCAN's own gap, which is about 1.8 eV on its k-mesh, though a mesh can miss the band edges. The cell is clamped, as above its acoustic resonances, so the part that a piezoelectric strain adds is left out.", "The product n³r is largest for about the same light and field as r.", "The ratio of n³r to the clamped permittivity along the field is largest for about the same light and field as r.", "The remaining notes are on the crystal's structure and ground state.", "At its size, the gap in r²SCAN+rVV10 is typically 20 to 40% too narrow, by our tests, and can be under half the real one."]}, "run_times": {"this_property": ["r²SCAN DFPT Raman tensors and χ⁽²⁾ with their ground state (3 atoms, 245 k-points, 2,816-point k-mesh for the density and further k-points of its own for the field's response): 36 s on 16 vCPUs (AMD EPYC).", "r²SCAN+rVV10 finite-difference Γ-point phonons with their ground state (3 atoms, 600 k-points): 20 s on 4 vCPUs (AMD EPYC).", "r²SCAN DFPT permittivity and Born charges with their ground state (3 atoms, 600 k-points, 2,560-point k-mesh for the density and further k-points of its own for the field's response): 19 s on 4 vCPUs (AMD EPYC).", "Together these used 12 vCPU-minutes."]}}